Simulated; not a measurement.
{"formula": "SiB3", "space_group": "Imma", "property": "point defect", "of": {"defect": "Ge on Si's site", "site": ["Si", "8i", 0.2315, 0.25, 0.5637]}, "method": {"name": "r²SCAN supercell at one k-point, searched from several starting structures in PBEsol, corrected for its size, and set against HSE06's band edges", "program": "VASP 6.6.1, with our DFT code for the band edges and the permittivity, and pydefect 0.10.1 for the correction", "known_error": "This sort of defect wasn't checked systematically, but donors' levels deeper than 0.1 eV were 0.4 eV from measured ones on average, and anion vacancies' 0.6 eV; formation energies were 0.5 eV off for Schottky and Frenkel pairs, nearly all in halides, and a like calculation of neutral oxygen vacancies was 0.8 eV off."}, "notes": ["An electron that might trap itself beside it wasn't sought. Only the nearest neighbours are listed, so longer bonds may be left out.", "The remaining notes are on the crystal's structure and ground state.", "The gap in r²SCAN is typically 20 to 30% too narrow, by our tests."], "values": {"host_band_gap_eV": 2.18, "stable_charges": [0], "transition_levels": [], "formation_energy_with_fermi_level_at_valence_band_top_eV": {"0": 0.06}, "formation_energy_with_fermi_level_in_mid_gap_eV": 0.06, "growth_for_these_energies": {"favours_the_defect": "most", "chemical_potentials_from_elements_at_0_K_eV": {"Ge": -0.06, "Si": -0.17}, "in_equilibrium_with": ["solid GeB₃ (structure by analogy)"]}}, "structure": {"cell": {"a": 8.363, "b": 12.555, "c": 6.205}, "sites": [["Si", "8h", 0, 0.1545, 0.0025], ["Si", "8i", 0.2315, 0.25, 0.5637], ["B", "8h", 0, 0.0691, 0.7286], ["B", "8h", 0, 0.0744, 0.2764], ["B", "16j", 0.1107, 0.1126, 0.5027], ["B", "16j", 0.1749, 0.0016, 0.3447]], "relaxed_in": "r²SCAN", "starting_structure": "a calculated one from the Materials Project"}, "ground_state": {"method": "r²SCAN", "program": "our DFT code", "energy_above_hull_meV_per_atom": 0, "magnetic_order": "none"}, "notes_on_the_results": {"notes": ["Charges from +2 to −2 were calculated, in a supercell of 128 atoms whose images lie 10.4 Å apart. There, at one mean-value k-point, away from Γ, VASP relaxed 14 defect structures with PBEsol, and then, with r²SCAN, the best at each charge that the defect held. A relaxation stops, often at its first step in the second functional, once it is predicted to gain under 4 meV more in the first or 8 meV in the second, and that gain is counted. One that runs out of steps may have up to 50 meV left. The size correction (after Kumagai and Oba) uses a static permittivity of 8.9 to 15.3 by axis. Of two sites it is on the one that is lowest at a charge of 0, by 0.05 eV in PBEsol. Its other charges were started only there, and on another site its levels may differ.", "Aligned by the mean electrostatic potential, HSE06's valence-band top lies 0.53 eV below r²SCAN's, and its conduction-band bottom 0.11 eV above r²SCAN's, whose gap is 1.54 eV with the supercell's settings. Unless it is said below, a deep level stays put while those edges move, so its depth changes by that edge's shift.", "The defect is neutral at every Fermi level, with no level in the gap.", "At a charge of 0, it has 2 B at 2.07 Å and 1 Si at 2.36 Å, where Si had 2 B at 2.03 Å and 1 Si at 2.33 Å."]}, "run_times": {"this_property": ["Our DFT code, r²SCAN single point (32 atoms, 32 k-points): 9 s on 4 vCPUs (AMD EPYC).", "Our DFT code, HSE06 single point with band energies (32 atoms, 36 k-points, bands at 2 k-points): 71 s on 16 vCPUs (AMD EPYC).", "Our DFT code, r²SCAN single point with band energies (32 atoms, 75 k-points, bands at 4 k-points): 5 s on 16 vCPUs (AMD EPYC).", "Our DFT code, r²SCAN DFPT Γ-point phonons, permittivity and Born charges with their ground state (32 atoms, 72 k-points, further k-points of its own for the field's response): 85 s on 16 vCPUs (AMD EPYC).", "pydefect, finite-size charge corrections, 12 runs: 2 to 3 s each on 4 vCPUs, summing to 29 s.", "Its runs, timed or not, include those on the perfect crystal, and any on an element, but not those behind its hull of competing phases."]}}